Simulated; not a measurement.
{"formula": "Ba2YScO5", "space_group": "Cmc2_1", "property": "electronic permittivity and Born charges", "method": {"name": "HSE06 perturbation theory, with the ions held, on the structure from r²SCAN", "program": "dft", "known_error": "In our tests of HSE06 on 19 crystals without moments, the electronic permittivity was typically 2% from the measured one, and at worst 35% too low."}, "notes": ["The indices and the reflectance, at normal incidence, hold well below the gap and above the vibrations, and the polarisability is by Clausius and Mossotti's relation. A single permittivity is a mean over directions, and the single index and the reflectance follow from the mean electronic permittivity. The principal indices are listed lowest first, and the birefringence is their spread.", "Tensors have x along a and y in the plane of a and b, and a Born tensor is that of the atom at its site's listed position, with a row for each direction of the field. An element's sites are numbered in the structure's order.", "The structure's stability wasn't tested in HSE06.", "The remaining notes are on the crystal's structure and ground state.", "The gap in r²SCAN is typically 20 to 30% too narrow, by our tests."], "values": {"electronic_permittivity": 3.73, "refractive_index": 1.93, "principal_refractive_indices": [1.904, 1.946, 1.947], "birefringence": 0.043, "reflectance_below_the_gap": 0.101, "electronic_polarisability_Å3_per_formula_unit": 17.0, "electronic_permittivity_tensor": [[3.79, 0, 0], [0, 3.79, 0], [0, 0, 3.62]], "born_charges_e": [{"site": "Ba1", "mean": 2.68, "tensor": [[2.4, 0, 0], [0, 2.76, 0.24], [0, 0.32, 2.89]]}, {"site": "Ba2", "mean": 2.65, "tensor": [[2.72, 0, 0], [0, 2.7, 0.12], [0, 0.12, 2.54]]}, {"site": "Y", "mean": 3.7, "tensor": [[4.22, 0, 0], [0, 3.83, -0.13], [0, -0.22, 3.06]]}, {"site": "Sc", "mean": 3.37, "tensor": [[3.29, 0, 0], [0, 3.81, 0.03], [0, 0.09, 3.0]]}, {"site": "O1", "mean": -2.41, "tensor": [[-2.91, 0, 0], [0, -2.54, -0.06], [0, 0.01, -1.79]]}, {"site": "O2", "mean": -2.57, "tensor": [[-2.94, 0, 0], [0, -2.21, 0.11], [0, 0.06, -2.57]]}, {"site": "O3", "mean": -2.48, "tensor": [[-2.56, 0, 0], [0, -2.72, 0.12], [0, 0.02, -2.15]]}, {"site": "O4", "mean": -2.49, "tensor": [[-1.95, 0, 0], [0, -3.25, -0.18], [0, -0.27, -2.28]]}, {"site": "O5", "mean": -2.44, "tensor": [[-2.27, 0, 0], [0, -2.37, -0.06], [0, -0.09, -2.68]]}]}, "structure": {"cell": {"a": 3.592, "b": 14.091, "c": 11.772}, "sites": [["Ba", "4a", 0, 0.0973, 0], ["Ba", "4a", 0, 0.1484, 0.3824], ["Y", "4a", 0, 0.2147, 0.6642], ["Sc", "4a", 0, 0.4754, 0.23], ["O", "4a", 0, 0.0504, 0.6549], ["O", "4a", 0, 0.2772, 0.0373], ["O", "4a", 0, 0.3215, 0.2793], ["O", "4a", 0, 0.375, 0.686], ["O", "4a", 0, 0.4906, 0.8917]], "relaxed_in": "r²SCAN", "starting_structure": "a calculated one from the Alexandria database"}, "ground_state": {"method": "r²SCAN", "program": "dft", "energy_above_hull_meV_per_atom": 56, "magnetic_order": "none"}, "run_times": {"this_property": ["HSE06 single point (18 atoms, 10 k-points): 14 s on 16 vCPUs (AMD EPYC).", "HSE06 DFPT permittivity and Born charges with their ground state (18 atoms, 10 k-points, further k-points of its own for the field's response): 40 s on 16 vCPUs (AMD EPYC).", "Together these used 14 vCPU-minutes."]}}